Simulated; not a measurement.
{"formula": "Y2PdAu", "space_group": "P4/mmm", "property": "plasma frequency and Fermi velocity", "method": {"name": "r²SCAN", "program": "The DFT code and BoltzTraP2 26.3.1", "known_error": "In our tests on 28 metals, its plasma frequencies missed the measured ones by 13% in the median and were mostly too high, most of all in the magnets Fe and FeSn, at 1.7 and 2.6 times the measured."}, "notes": ["BoltzTraP2 interpolated the bands from 500 irreducible k-points. The sums over the Fermi surface are at 300 K, without spin–orbit coupling. The plasma frequency is Drude's, unscreened. All electrons are taken to have one mean free path λ, which isn't calculated. Correlations that make electrons heavier are left out."], "caution": "The crystal's structure or ground state is in some doubt; see the notes after the results.", "structure": {"cell": {"a": 3.545, "c": 7.083}, "sites": [["Y", "2g", 0, 0, 0.2444], ["Pd", "1c", 0.5, 0.5, 0], ["Au", "1d", 0.5, 0.5, 0.5]], "relaxed_in": "r²SCAN", "starting_structure": "a calculated one from the Alexandria database"}, "values": {"plasma_frequency_eV": 5.86, "rms_fermi_velocity_1e5_m_per_s": 6.56, "resistivity_times_mean_free_path_1e-16_ohm_m2": 9.83, "lowest_plasma_frequency_eV": 5.82, "highest_plasma_frequency_eV": 5.93, "resistivity_times_mean_free_path_along_best_axis_1e-16_ohm_m2": 9.71, "resistivity_times_mean_free_path_along_worst_axis_1e-16_ohm_m2": 10.1}, "ground_state": {"method": "r²SCAN", "program": "dft", "energy_above_hull_meV_per_atom": 47, "magnetic_order": "none"}, "notes_on_the_results": {"notes": ["The plasma frequency is 5.82 eV in the ab plane and 5.93 along c, with a root mean square of 5.86. On their own k-mesh, these sums have 0.68 states per eV and atom at the Fermi level.", "The resistivity times λ is 9.71 × 10⁻¹⁶ Ω m² in the ab plane and 10.1 along c, with a harmonic mean of 9.83.", "The remaining notes are on the crystal's structure and ground state.", "The crystal lies 47 meV per atom above another structure of this formula, one from Alexandria in space group P2_1/m."]}, "run_times": {"this_property": ["r²SCAN single point with band energies, 5 runs (4 atoms, 486 k-points): from 12 s (bands at 90 k-points) to 20 s (bands at 320 k-points) on 4 vCPUs (Intel Xeon), summing to 87 s.", "BoltzTraP2, band interpolation and Boltzmann transport, 3 runs (4 atoms, 4 bands): from 10 s (90 irreducible k-points) to 12 s (500 irreducible k-points) on 4 vCPUs (AMD EPYC), summing to 33 s.", "Together these used 8.0 vCPU-minutes."]}}